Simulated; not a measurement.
{"formula": "LaPdHg", "space_group": "P-62m", "property": "plasma frequency and Fermi velocity", "method": {"name": "r²SCAN", "program": "The DFT code and BoltzTraP2 26.3.1", "known_error": "In our tests on 28 metals, its plasma frequencies missed the measured ones by 13% in the median and were mostly too high, most of all in the magnets Fe and FeSn, at 1.7 and 2.6 times the measured."}, "notes": ["BoltzTraP2 interpolated the bands from 228 irreducible k-points. The sums over the Fermi surface are at 300 K, without spin–orbit coupling. The plasma frequency is Drude's, unscreened. All electrons are taken to have one mean free path λ, which isn't calculated. Correlations that make electrons heavier are left out."], "caution": "The crystal's structure or ground state is in some doubt; see the notes after the results.", "structure": {"cell": {"a": 7.821, "c": 4.04}, "sites": [["La", "3f", 0.4013, 0, 0], ["Pd", "1a", 0, 0, 0], ["Pd", "2d", "1/3", "2/3", 0.5], ["Hg", "3g", 0.7413, 0, 0.5]], "relaxed_in": "r²SCAN", "starting_structure": "a calculated one from the Materials Project"}, "values": {"plasma_frequency_eV": 3.42, "rms_fermi_velocity_1e5_m_per_s": 3.94, "resistivity_times_mean_free_path_1e-16_ohm_m2": 17.7, "lowest_plasma_frequency_eV": 2.94, "highest_plasma_frequency_eV": 4.23, "resistivity_times_mean_free_path_along_best_axis_1e-16_ohm_m2": 11.8, "resistivity_times_mean_free_path_along_worst_axis_1e-16_ohm_m2": 23.7}, "ground_state": {"method": "r²SCAN", "program": "dft", "energy_above_hull_meV_per_atom": 0, "magnetic_order": "none"}, "notes_on_the_results": {"notes": ["The plasma frequency is 2.94 eV in the ab plane and 4.23 along c, with a root mean square of 3.42. On their own k-mesh, these sums have 0.69 states per eV and atom at the Fermi level.", "The resistivity times λ is 23.7 × 10⁻¹⁶ Ω m² in the ab plane and 11.8 along c, with a harmonic mean of 17.7.", "The remaining notes are on the crystal's structure and ground state.", "Learned potentials relaxed some other structures of this formula and put them higher, and DFT didn't calculate them, so one may still be lower."]}, "run_times": {"this_property": ["r²SCAN single point with band energies (9 atoms, 250 k-points, bands at 49 k-points): 28 s on 4 vCPUs (AMD EPYC).", "r²SCAN single point with band energies, 4 runs (9 atoms, 250 k-points): from 18 s (bands at 228 k-points) to 34 s (bands at 320 k-points) on 16 vCPUs (AMD EPYC), summing to 1.7 min.", "BoltzTraP2, band interpolation and Boltzmann transport, 3 runs (9 atoms, 7 bands): from 4 s (228 irreducible k-points) to 5 s (108 irreducible k-points) on 4 vCPUs (AMD EPYC), summing to 14 s.", "Together these used 30 vCPU-minutes."]}}